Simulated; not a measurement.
{"formula": "ZnBeTe2", "space_group": "P3m1", "property": "band gap under pressure", "method": {"name": "r²SCAN+rVV10, from cells of slightly less and more volume with the shape and atoms relaxed, at 0 K", "program": "dft", "known_error": "In our tests of r²SCAN on nine mostly stiff crystals without moments, the gap's dE/d ln V was on average 1.0 eV from the measured one and its dE/dP 7 meV per GPa, though a soft crystal's error per GPa can be many times that."}, "notes": ["The slopes leave out spin–orbit coupling, which can change them.", "The remaining notes are on the crystal's structure and ground state.", "The gap in r²SCAN+rVV10 is typically 20 to 30% too narrow, by our tests.", "With spin–orbit coupling a gap in r²SCAN+rVV10 is usually too narrow, so it needn't be nearer the real one than the gap without."], "structure": {"cell": {"a": 4.13, "c": 6.838}, "sites": [["Zn", "1a", 0, 0, 0], ["Be", "1b", "1/3", "2/3", 0.495], ["Te", "1a", 0, 0, 0.3829], ["Te", "1b", "1/3", "2/3", 0.8527]], "relaxed_in": "r²SCAN+rVV10", "starting_structure": "a calculated one from the Alexandria database"}, "values": {"gap_slope_with_pressure_meV_per_GPa": -26.0, "gap_slope_with_log_volume_eV": 1.44, "least_direct_gap_slope_with_log_volume_eV": -2.21, "hydrostatic_bulk_modulus_GPa": 55.5}, "ground_state": {"method": "r²SCAN+rVV10", "program": "dft", "energy_above_hull_meV_per_atom": 34, "band_gap_eV": 2.08, "band_gap_with_spin_orbit_eV": 1.79, "magnetic_order": "none"}, "notes_on_the_results": {"notes": ["With 2% less and more volume (steps of 0.02 in ln V), and the shape and atoms relaxed, the pressure changes by +1.16 and −1.06 GPa, which is a bulk modulus of 55.5 GPa. Each 1% of volume changes a by 0.35% and c by 0.29%.", "The r²SCAN+rVV10 gap changes by −31 meV when squeezed and by +27 meV when stretched, so dE/d ln V is 1.44 eV and dE/dP is −26.0 meV per GPa.", "The least direct gap changes by +42 meV when squeezed and by −46 meV when stretched, so its dE/d ln V is −2.21 eV and its dE/dP is 39.9 meV per GPa."]}, "run_times": {"this_property": ["r²SCAN+rVV10 relaxation in a fixed cell, 5 runs (4 atoms, 450 k-points): from 10 s (1 step) to 23 s (4 steps) on 4 vCPUs (Intel Xeon), summing to 79 s.", "r²SCAN+rVV10 single point with band energies, 3 runs (4 atoms, 144 k-points, bands at 48 k-points): 7 to 10 s each on 4 vCPUs (Intel Xeon), summing to 27 s.", "Together these used 7.1 vCPU-minutes."]}}